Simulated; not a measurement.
{"formula": "Hf3Rh2PdGaAl2", "space_group": "Amm2", "property": "electric field gradients and quadrupole couplings", "method": {"name": "r²SCAN", "program": "our DFT code", "known_error": "In our tests on 74 crystals, 83 quadrupole couplings of various elements lay typically 10% from the measured ones, and within 25% four times in five, though small ones can be far off."}, "notes": ["The gradients are for atoms at rest. Vzz is the tensor's principal value of largest size. A coupling is the size of eQVzz/h, for the isotope's tabulated quadrupole moment Q (Stone, IAEA, INDC(NDS)-0833, 2021). A site's number counts its element's sites in the structure's order.", "Spin–orbit coupling is left out, which can move the gradients at and beside Hf. In our tests it moved some heavy elements' by next to nothing, and Bi's in Bi₂Se₃ by over half.", "The gradient at Pd is what is left of large parts that cancel. In our repeats of gradients over 0.3 × 10²¹ V/m² that passed our other checks, our DFT code's and VASP's sizes differed by over a quarter at 3 of 36 sites of Pd and 12 of 55 of Pt."], "caution": "Some of these results are doubtful; see the notes after them.", "values": {"sites": {"Hf1": {"Vzz_1e21_V_per_m2": 14.6, "asymmetry": 0.04, "isotope": "177Hf", "quadrupole_coupling_size_MHz": 1193, "highest_NQR_line_MHz": 256}, "Hf2": {"Vzz_1e21_V_per_m2": 12.7, "asymmetry": 0.01, "isotope": "177Hf", "quadrupole_coupling_size_MHz": 1037, "highest_NQR_line_MHz": 222}, "Rh": {"Vzz_1e21_V_per_m2": 16.7, "asymmetry": 0.23}, "Pd": {"Vzz_1e21_V_per_m2": 9.01, "asymmetry": 0.03, "isotope": "105Pd", "quadrupole_coupling_size_MHz": 144, "highest_NQR_line_MHz": 43.1}, "Ga": {"Vzz_1e21_V_per_m2": 5.26, "asymmetry": 0.51, "isotope": "69Ga", "quadrupole_coupling_size_MHz": 21.8, "highest_NQR_line_MHz": 11.3}, "Al": {"Vzz_1e21_V_per_m2": 1.4, "asymmetry": 0.47, "Vzz_axis": "along a", "isotope": "27Al", "quadrupole_coupling_size_MHz": 4.95, "highest_NQR_line_MHz": 1.43}}}, "structure": {"cell": {"a": 3.304, "b": 12.536, "c": 7.319}, "sites": [["Hf", "2a", 0, 0, 0], ["Hf", "4d", 0, 0.1993, 0.3956], ["Rh", "4e", 0.5, 0.1687, 0.0929], ["Pd", "2a", 0, 0, 0.5952], ["Ga", "2b", 0.5, 0, 0.324], ["Al", "4e", 0.5, 0.1321, 0.7313]], "relaxed_in": "r²SCAN", "starting_structure": "a calculated one from the Open Quantum Materials Database"}, "ground_state": {"method": "r²SCAN", "program": "our DFT code", "energy_above_hull_meV_per_atom": 7, "magnetic_order": "none"}, "notes_on_the_results": {"notes": ["By Löwdin's projections, Al's p orbital along the axis of Vzz holds 0.77 electrons, and the two across it 0.85 each on average. These counts move charge from anions to cations, so they compare only between sites with like neighbours, and to about 0.03 electron. In our tests an imbalance of under 0.2 electron followed the gradient poorly.", "At Hf1, Hf2, Rh, Pd and Ga, a coarser mesh of k-points may change the gradient by up to a quarter, or by 0.04 × 10²¹ V/m² where it is small."]}, "run_times": {"this_property": ["Our DFT code, r²SCAN single point with electric field gradients, 2 runs (9 atoms): 19 s (1,200 k-points) and 51 s (2,688 k-points) on 16 vCPUs (AMD EPYC).", "Our DFT code, r²SCAN single point (9 atoms, 600 k-points): 62 s on 4 vCPUs (AMD EPYC).", "Together these used 23 vCPU-minutes."]}}